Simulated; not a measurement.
{"formula": "HfSnO4", "space_group": "I4_1md", "property": "dielectric response", "method": {"name": "r²SCAN perturbation theory, at 0 K", "program": "dft", "known_error": "In our tests against measurements, in r²SCAN, electronic permittivities under 5, in transition metals' compounds, were typically 10% off (4 crystals), and static ones under 20 were 4% off (85, mostly measured at room temperature)."}, "notes": ["The indices and the reflectance, at normal incidence, hold well below the gap and above the vibrations, and the polarisability is by Clausius and Mossotti's relation. A single permittivity is a mean over directions, and the single index and the reflectance follow from the mean electronic permittivity. The principal indices are listed lowest first, and the birefringence is their spread.", "Tensors have x along a and y in the plane of a and b, and a Born tensor is that of the atom at its site's listed position, with a row for each direction of the field. An element's sites are numbered in the structure's order.", "The listed frequencies are harmonic, at Γ and transverse, with each degenerate set given once. Stability away from Γ wasn't calculated.", "The static permittivity is for a cell that keeps its shape, so it leaves out any part from a piezoelectric strain.", "The values leave out spin–orbit coupling.", "The remaining notes are on the crystal's structure and ground state.", "The gap in r²SCAN is typically 20 to 30% too narrow, by our tests."], "caution": "Some of these results are doubtful; see the notes after them.", "values": {"static_permittivity": 17.8, "electronic_permittivity": 4.22, "ionic_permittivity": 13.6, "refractive_index": 2.05, "principal_refractive_indices": [2.017, 2.017, 2.129], "birefringence": 0.112, "reflectance_below_the_gap": 0.119, "electronic_polarisability_Å3_per_formula_unit": 9.17, "static_permittivity_tensor": [[18.8, 0, 0], [0, 18.8, 0], [0, 0, 15.9]], "electronic_permittivity_tensor": [[4.07, 0, 0], [0, 4.07, 0], [0, 0, 4.53]], "born_charges_e": [{"site": "Hf", "mean": 5.49, "tensor": [[5.77, 0, 0], [0, 4.73, 0], [0, 0, 5.99]]}, {"site": "Sn", "mean": 4.41, "tensor": [[4.66, 0, 0], [0, 3.82, 0], [0, 0, 4.75]]}, {"site": "O1", "mean": -2.35, "tensor": [[-1.39, 0, 0], [0, -3.0, 0.25], [0, 0.31, -2.66]]}, {"site": "O2", "mean": -2.6, "tensor": [[-1.35, 0, 0], [0, -3.76, -0.27], [0, -0.32, -2.71]]}], "infrared_active_frequencies_cm-1": [75, 178, 225, 249, 260, 262, 375, 450, 483, 497, 521, 556, 620, 702], "permittivity_that_each_adds": [1.07, 0.84, 3.58, 0.26, 2.17, 0.61, 3.16, 0.02, 0.01, 0.89, 0.43, 0.53, 0.0, 0.0], "other_optical_frequencies_cm-1": [118, 127, 248, 250, 273, 388, 491, 510, 679, 788], "highest_polar_longitudinal_frequency_cm-1": 733}, "structure": {"cell": {"a": 6.788, "c": 6.439}, "sites": [["Hf", "4a", 0, 0, 0], ["Sn", "4a", 0, 0, 0.4966], ["O", "8b", 0, 0.1952, 0.7461], ["O", "8b", 0, 0.1949, 0.25]], "relaxed_in": "r²SCAN", "starting_structure": "a calculated one from the Alexandria database"}, "ground_state": {"method": "r²SCAN", "program": "dft", "energy_above_hull_meV_per_atom": 50, "magnetic_order": "none"}, "notes_on_the_results": {"notes": ["The k-mesh may be coarse for the vibrations. It wasn't refined further, since a small error in their forces would change the static permittivity by under 4%.", "Of the 13.6 that the ions add to the mean permittivity, 3.58 comes from the vibration at 225 cm⁻¹ (kinetic energy 72% O and 18% Hf), 3.16 from that at 375 cm⁻¹ (74% O and 25% Sn) and 2.17 from that at 260 cm⁻¹ (55% Sn, 25% O and 20% Hf). The lowest vibration that adds 0.1 or more is at 75 cm⁻¹ (50% Hf, 33% Sn and 17% O), and adds 1.07. The polar vibrations' mean frequency, weighted by what each adds and taken over inverse squares, is 193 cm⁻¹.", "The lowest optical vibration's kinetic energy is 50% Hf, 33% Sn and 17% O, and the highest one's 100% O.", "The remaining notes are on the crystal's structure and ground state.", "Learned potentials relaxed some other structures of this formula and put them higher, and DFT didn't calculate them, so one may still be lower."]}, "run_times": {"this_property": ["r²SCAN DFPT Γ-point phonons, permittivity and Born charges with their ground state (12 atoms, 4×4×4 k-mesh, further k-points of its own for the field's response): 30 s on 16 vCPUs (AMD EPYC)."]}}